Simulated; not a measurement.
{"material": "amorphous Si₇₇Zr₁₂Ti₁₁ oxide", "family": "silicate glasses and oxynitrides", "design": {"base": "Si", "second": "Zr", "second_percent": 12, "third": "Ti", "third_percent": 11, "fourth": null, "fourth_percent": 0, "nitrogen": 0}, "nominal_atomic_percent": {"O": 66.67, "Si": 25.67, "Ti": 3.67, "Zr": 4.0}, "method": "One cell of this glass, which learned potentials quenched from the melt and DFT then relaxed. One cell's values scatter about the glass's. Springs kept the hot anions from pairing. So fast a quench leaves more disorder than a real glass has, and the composition may really crystallise or unmix. VASP then calculated the cells in r²SCAN+rVV10 at one k-point, without spin. A cell counts as relaxed if no force is over 0.15 eV/Å. A learned potential proposes how the ions follow a strain or a field, and directions in which it slides are pinned. That can leave one cell's modulus a fifth too high. The moduli are Voigt's averages, an upper bound. Neighbours are counted within 1.32 times the cation's usual distance to its three nearest anions, and their means are over the cations. The mean bond length averages each kind of bond's median. The formation energy is from the elements' crystals and molecules, whose runs had their own cutoff and k-meshes, with no correction. The electrons' responses are plain r²SCAN's. The spectrum is of independent electrons on a finer mesh, with the empty bands raised by HSE06's shift. Tauc's line is fitted where α is 30,000 to 100,000 per cm, and no gap is given where it ends well below the cells' lowest transitions. The index is at 633 nm, from ε∞ in a finite field, with that spectrum's dispersion.", "check_against_measurements": {"summary": "Against measurements on dense films and bulk glasses of oxides and oxynitrides, this method's mean error, and its root-mean-square error in a change, were: density 1% low and 5% (45 cases); Young's modulus 18% low and 21% (29 cases); index 1% high and 3% (34 cases); dielectric constant κ 3% low and 37% (76 cases); Tauc gap 13% low and 23% (31 cases, and 1 with no value). Over amorphous materials of all sorts, they were 1% high and 2% for 50 bond lengths, and 1% high and 13% for 53 coordination numbers. No formation energy or thermal conductivity was compared.", "properties": {"density": {"bar": "met", "least_change_taken_as_resolved": "12%"}, "Young's modulus": {"bar": "missed, with an error in a change of 21% (23% among films), against a bar of 11% and 64% for predicting no change", "least_change_taken_as_resolved": "26%"}, "refractive index": {"bar": "missed, with an error in a change of 4.1% among films, against a bar of 3.5% and 19% for predicting no change", "least_change_taken_as_resolved": "7%"}, "dielectric constant κ": {"bar": "missed, with an error in a change of 37% (45% among films), against a bar of 15% and 90% for predicting no change", "least_change_taken_as_resolved": "45%"}, "Tauc gap": {"bar": "missed, with an error in a change of 23%, against a bar of 9% and 39% for predicting no change", "least_change_taken_as_resolved": "26%"}, "mean bond length": {"bar": "missed, with an error in a change of 2.7% among films, against a bar of 2% and 22% for predicting no change", "least_change_taken_as_resolved": "4%"}, "mean coordination number": {"bar": "missed, with an error in a change of 13% (15% among films), against a bar of 10% and 69% for predicting no change", "least_change_taken_as_resolved": "17%"}}}, "atoms_in_the_cell": {"O": 66, "Si": 26, "Ti": 3, "Zr": 4}, "density_g_per_cm3": 2.784, "youngs_modulus_gpa": 70.793, "mean_coordination": 4.273, "mean_bond_length_angstrom": 1.715, "formation_energy_ev_per_atom": -3.042, "static_dielectric_constant": 5.638, "refractive_index": 1.628, "tauc_gap_ev": 4.751, "bulk_modulus_gpa": 43.799, "shear_modulus_gpa": 28.763, "electronic_dielectric_constant": 2.6, "hse06_gap_between_levels_at_gamma_ev": 4.535, "failures": [], "structure_from_the_learned_potential": {"cubic_cell_side_angstrom": 11.155, "positions_angstrom": {"O": [[0.442, 9.841, 10.644], [7.757, 5.132, 4.688], [8.674, 3.72, 1.548], [4.8, 8.517, 8.995], [7.11, 10.683, 1.684], [7.306, 9.284, 8.525], [6.751, 10.875, 5.721], [4.708, 9.258, 6.328], [3.886, 6.827, 5.504], [2.424, 9.787, 8.922], [8.946, 5.901, 7.806], [2.252, 5.271, 0.698], [0.33, 5.398, 8.071], [0.145, 3.312, 0.948], [9.288, 11.122, 7.948], [10.087, 2.489, 8.363], [4.893, 8.957, 2.247], [5.608, 2.425, 9.217], [6.766, 6.65, 6.482], [6.255, 3.843, 2.56], [9.671, 4.257, 10.295], [3.367, 5.165, 7.466], [1.068, 4.582, 2.933], [10.895, 1.368, 6.299], [5.017, 4.37, 5.48], [10.19, 8.249, 1.012], [10.849, 5.825, 0.843], [5.294, 0.249, 7.809], [4.942, 0.201, 10.494], [8.757, 7.58, 5.028], [6.884, 1.825, 1.09], [4.836, 6.337, 1.084], [8.139, 6.684, 1.301], [0.609, 0.506, 8.72], [6.729, 4.085, 10.96], [3.165, 9.107, 4.267], [2.296, 0.478, 10.847], [10.492, 5.745, 5.646], [9.02, 10.03, 10.394], [9.801, 10.812, 1.379], [0.251, 7.969, 4.7], [2.621, 10.244, 2.201], [3.448, 9.137, 0.001], [1.394, 3.687, 9.653], [9.324, 1.784, 11.147], [11.043, 10.063, 6.107], [4.468, 4.667, 9.88], [7.633, 2.28, 5.682], [6.847, 6.848, 9.126], [2.72, 7.38, 2.273], [2.434, 4.584, 5.162], [9.2, 0.271, 4.649], [6.696, 4.53, 8.262], [2.683, 2.466, 3.532], [6.785, 1.277, 3.643], [7.318, 0.477, 9.649], [10.839, 7.787, 7.292], [4.157, 0.446, 5.313], [2.578, 7.181, 9.58], [0.868, 0.329, 4.157], [2.112, 8.529, 6.51], [4.6, 0.678, 2.154], [3.61, 4.892, 2.869], [6.51, 8.573, 11.044], [6.488, 7.25, 3.721], [10.069, 6.472, 3.062]], "Si": [[6.21, 0.764, 2.204], [1.441, 10.768, 9.758], [7.087, 3.496, 1.253], [0.79, 4.755, 1.351], [0.534, 8.605, 6.169], [10.777, 0.211, 5.172], [5.207, 10.805, 6.287], [3.717, 5.246, 5.913], [6.334, 8.321, 9.487], [10.408, 6.221, 7.195], [10.271, 9.668, 0.34], [9.713, 6.781, 1.526], [7.319, 5.982, 7.861], [7.695, 0.829, 4.994], [10.528, 1.056, 7.835], [5.88, 3.98, 9.57], [3.31, 8.598, 9.621], [9.761, 3.281, 0.424], [3.402, 5.994, 1.704], [10.172, 6.923, 4.567], [3.509, 8.376, 5.692], [3.36, 8.821, 2.664], [8.268, 10.463, 8.978], [7.369, 6.707, 4.94], [5.716, 0.845, 9.249], [2.436, 4.062, 3.644]], "Ti": [[8.34, 0.353, 0.503], [3.678, 10.838, 0.56], [10.918, 3.929, 9.041]], "Zr": [[6.572, 3.624, 4.553], [2.697, 5.222, 9.285], [6.294, 7.563, 1.662], [2.839, 0.524, 3.787]]}}, "structure_relaxed_by_dft": {"cubic_cell_side_angstrom": 11.102, "positions_angstrom": {"O": [[0.467, 9.821, 10.56], [7.741, 5.133, 4.664], [8.639, 3.646, 1.582], [4.76, 8.429, 8.945], [7.057, 10.587, 1.687], [7.244, 9.248, 8.434], [6.741, 10.795, 5.717], [4.702, 9.188, 6.306], [3.899, 6.774, 5.441], [2.429, 9.784, 8.836], [8.93, 5.83, 7.781], [2.243, 5.208, 0.686], [0.371, 5.437, 8.066], [0.155, 3.221, 0.97], [9.232, 11.091, 7.843], [9.967, 2.515, 8.29], [4.839, 8.935, 2.233], [5.545, 2.417, 9.204], [6.741, 6.629, 6.474], [6.217, 3.812, 2.578], [9.604, 4.211, 10.283], [3.362, 5.171, 7.457], [1.058, 4.543, 2.94], [10.852, 1.432, 6.231], [5.012, 4.324, 5.484], [10.152, 8.14, 0.864], [10.789, 5.728, 0.847], [5.259, 0.239, 7.792], [4.951, 0.176, 10.481], [8.716, 7.582, 5.021], [6.836, 1.792, 1.092], [4.813, 6.334, 1.066], [8.081, 6.616, 1.287], [0.596, 0.57, 8.659], [6.691, 4.07, 10.932], [3.13, 9.063, 4.254], [2.305, 0.52, 10.771], [10.479, 5.763, 5.621], [9.0, 9.965, 10.269], [9.71, 10.674, 1.347], [0.25, 8.003, 4.687], [2.566, 10.193, 2.177], [3.404, 9.101, 11.092], [1.32, 3.649, 9.606], [9.276, 1.722, 11.086], [11.101, 10.092, 6.128], [4.414, 4.663, 9.864], [7.637, 2.25, 5.683], [6.87, 6.821, 9.118], [2.666, 7.338, 2.243], [2.425, 4.541, 5.169], [9.182, 0.238, 4.626], [6.649, 4.507, 8.241], [2.706, 2.456, 3.507], [6.775, 1.248, 3.64], [7.294, 0.472, 9.591], [10.756, 7.808, 7.278], [4.158, 0.443, 5.304], [2.492, 7.165, 9.537], [0.876, 0.345, 4.097], [2.124, 8.424, 6.515], [4.565, 0.669, 2.173], [3.6, 4.886, 2.872], [6.49, 8.587, 10.981], [6.447, 7.255, 3.712], [10.029, 6.512, 3.032]], "Si": [[6.176, 0.734, 2.211], [1.445, 10.769, 9.676], [7.046, 3.462, 1.268], [0.792, 4.676, 1.352], [0.555, 8.6, 6.17], [10.76, 0.239, 5.137], [5.197, 10.736, 6.276], [3.715, 5.212, 5.904], [6.302, 8.287, 9.429], [10.381, 6.228, 7.175], [10.229, 9.588, 0.267], [9.662, 6.721, 1.482], [7.299, 5.944, 7.844], [7.685, 0.798, 4.988], [10.46, 1.097, 7.761], [5.826, 3.972, 9.551], [3.265, 8.564, 9.555], [9.717, 3.208, 0.445], [3.382, 5.962, 1.685], [10.134, 6.94, 4.54], [3.505, 8.314, 5.665], [3.302, 8.777, 2.644], [8.23, 10.415, 8.878], [7.331, 6.703, 4.928], [5.689, 0.841, 9.225], [2.436, 4.041, 3.644]], "Ti": [[8.265, 0.303, 0.477], [3.647, 10.791, 0.561], [10.808, 3.948, 8.977]], "Zr": [[6.579, 3.6, 4.561], [2.63, 5.202, 9.255], [6.268, 7.564, 1.654], [2.853, 0.516, 3.768]]}}, "run_times": ["melt and quench on the learned potential PET-MAD-S 1.6 (with VASP's single points, to correct its pressure), 6 runs (99 to 102 atoms): 5,128 to 7,530 s each on 4 vCPUs (AMD EPYC).", "r²SCAN+rVV10 relaxation in VASP, 6 runs (99 to 102 atoms): 432 to 2,558 s each on 16 vCPUs (AMD EPYC, Intel Xeon).", "r²SCAN response to a field in VASP, 4 runs (99 to 102 atoms): 1,857 to 4,649 s each on 16 vCPUs (AMD EPYC).", "r²SCAN+rVV10 force constants in VASP, 4 runs (99 to 102 atoms): 584 to 766 s each on 16 vCPUs (AMD EPYC, Intel Xeon).", "r²SCAN+rVV10 elastic constants in VASP, 6 runs (99 to 102 atoms): 681 to 1,827 s each on 16 vCPUs (AMD EPYC).", "HSE06 levels in VASP, 4 runs (99 to 102 atoms): 85 to 255 s each on 16 vCPUs (AMD EPYC, Intel Xeon).", "r²SCAN optical spectrum in VASP, 4 runs (99 to 102 atoms): 551 to 1,025 s each on 16 vCPUs (AMD EPYC, Intel Xeon).", "r²SCAN response to a field in VASP (again, by damped steps, as the Born charges had missed their sum rule), 2 runs (99 atoms): 3,027 to 3,249 s each on 16 vCPUs (AMD EPYC)."]}